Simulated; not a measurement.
{"formula": "C12H16Cl2N2O", "space_group": "P-1", "property": "Bader charges", "method": {"name": "r²SCAN+rVV10, with Bader's analysis of the density", "program": "our DFT code", "known_error": "In our tests on over 100 crystals, our DFT code's and VASP's mean charges of an element differed by 0.01 e in the median, and by about 0.3 e at most, in perchlorates, where our DFT code's match a calculation with all the electrons."}, "notes": ["Sites are numbered by element in the order of the structure's list, and are given only where an element's atoms differ by 0.05 e or more.", "A Bader charge is not an oxidation state: in a salt it's usually smaller, and in an alloy it also counts how the atoms share the space.", "Our own script averages the atoms' charges, and gives any maximum of the density on a bond between two like atoms of a non-metal or metalloid to those atoms.", "The remaining notes are on the crystal's structure and ground state.", "In a crystal of molecules, the gap in r²SCAN+rVV10 was typically 35 to 45% narrower than by G₀W₀ in our tests."], "structure": {"cell": {"a": 7.243, "b": 7.846, "c": 12.697, "alpha": 78.85, "beta": 73.88, "gamma": 68.7}, "sites": [["C", "2i", 0.0713, 0.2639, 0.4967], ["C", "2i", 0.1017, 0.2526, 0.6799], ["C", "2i", 0.1044, 0.7834, 0.462], ["C", "2i", 0.1449, 0.8262, 0.1652], ["C", "2i", 0.1682, 0.9968, 0.1261], ["C", "2i", 0.1742, 0.8127, 0.35], ["C", "2i", 0.1786, 0.2811, 0.5677], ["C", "2i", 0.1881, 0.4993, 0.1356], ["C", "2i", 0.1991, 0.688, 0.0967], ["C", "2i", 0.2492, 0.0296, 0.0153], ["C", "2i", 0.2791, 0.7322, 0.9863], ["C", "2i", 0.3743, 0.3206, 0.5271], ["H", "2i", 0.0304, 0.5005, 0.1603], ["H", "2i", 0.1281, 0.2839, 0.4083], ["H", "2i", 0.1198, 0.1014, 0.1818], ["H", "2i", 0.1763, 0.2631, 0.7405], ["H", "2i", 0.1853, 0.7956, 0.5186], ["H", "2i", 0.2285, 0.6394, 0.7356], ["H", "2i", 0.2603, 0.4389, 0.2053], ["H", "2i", 0.2668, 0.4123, 0.0686], ["H", "2i", 0.2815, 0.815, 0.695], ["H", "2i", 0.2742, 0.1575, 0.975], ["H", "2i", 0.3097, 0.8498, 0.3109], ["H", "2i", 0.3281, 0.6346, 0.9255], ["H", "2i", 0.3721, 0.9175, 0.8649], ["H", "2i", 0.3835, 0.3969, 0.4455], ["H", "2i", 0.3952, 0.395, 0.5848], ["H", "2i", 0.4988, 0.1895, 0.5202], ["O", "2i", 0.1768, 0.7622, 0.6978], ["N", "2i", 0.0706, 0.7921, 0.2819], ["N", "2i", 0.302, 0.8966, 0.9499], ["Cl", "2i", 0.362, 0.3822, 0.8301], ["Cl", "2i", 0.4831, 0.0895, 0.2871]], "relaxed_in": "r²SCAN+rVV10", "starting_structure": "a measured one from the Crystallography Open Database"}, "values": {"mean_charges_e": {"C": 0.19, "H": 0.2, "O": -1.24, "N": -1.37, "Cl": -0.76}, "charges_of_unlike_sites_e": {"C1": -0.03, "C2": 0.42, "C3": 0.02, "C4": 0.31, "C5": 0.04, "C6": 0.41, "C7": 0.06, "C8": -0.04, "C9": 0.08, "C10": 0.47, "C11": 0.49, "C12": -0.01, "H1": 0.09, "H2": 0.12, "H3": 0.18, "H4": 0.18, "H5": 0.15, "H6": 0.59, "H7": 0.08, "H8": 0.05, "H9": 0.59, "H10": 0.19, "H11": 0.19, "H12": 0.19, "H13": 0.52, "H14": 0.04, "H15": 0.05, "H16": 0.06}, "mean_basin_volumes_Å3": {"C": 10.2, "H": 5.1, "O": 21.1, "N": 12.5, "Cl": 34.0}}, "ground_state": {"method": "r²SCAN+rVV10", "program": "our DFT code", "energy_above_hull_meV_per_atom": 188, "magnetic_order": "none"}, "run_times": {"this_property": ["Our DFT code, r²SCAN+rVV10 single point with Bader charges (66 atoms, 75 k-points): 30 s on 16 vCPUs (AMD EPYC)."]}}